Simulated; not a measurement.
{"formula": "Rb6I5", "space_group": "C2/m", "property": "lattice thermal conductivity", "of": {"temperature_K": 300}, "method": {"name": "the phonons' Boltzmann equation with three-phonon, four-phonon and isotope scattering but none by spins, and wave-like tunnelling between branches, on forces from r²SCAN+rVV10", "program": "The DFT code, phono3py 4.13 and FourPhonon 1.3, with our own scripts for the force constants", "known_error": "In our tests near 300 K, some in PBEsol, crystals that were too anharmonic for this method or had imaginary modes came out at 0.3 to 4 times the measured value."}, "notes": ["The forces are those of the ferromagnetic state that was calculated, at 0 K. Heat that the spins carry is left out, and so is their scattering of phonons. That scattering would lower the lattice's part, above all where the spins are disordered. In our test at 300 K, MnF₂, MnO and MnTe, and NiO and Fe₂O₃ with a U, came out at 0.7 to 1.4 times their measured conductivities, but Cr₂O₃ at 3.4 times.", "An element's sites are numbered in the order in which the structure lists them.", "Wavevectors q are in the reciprocal axes of the conventional cell. After ≡ comes the shortest equivalent one.", "The values leave out spin–orbit coupling.", "The remaining notes are on the crystal's structure and ground state.", "r²SCAN+rVV10 can choose the wrong magnetic order, or give one to a crystal that really has none."], "caution": "Some of these results are doubtful; see the notes after them.", "values": {"conductivity_W_per_m_K": null}, "structure": {"cell": {"a": 8.93, "b": 15.453, "c": 8.928, "beta": 109.55}, "sites": [["Rb", "4i", 0.2552, 0, 0.7495], ["Rb", "8j", 0.2452, 0.3364, 0.7457], ["I", "2a", 0, 0, 0], ["I", "4g", 0, 0.33, 0], ["I", "4h", 0, 0.1659, 0.5]], "relaxed_in": "r²SCAN+rVV10", "starting_structure": "a calculated one from the Alexandria database"}, "ground_state": {"method": "r²SCAN+rVV10", "program": "dft", "energy_above_hull_meV_per_atom": 31, "magnetic_order": "ferromagnetic", "kind_of_order_is_decided_in_this_method": false}, "notes_on_the_results": {"notes": ["The conductivity isn't settled, since in displacements as large as thermal motion's at 300 K the cubic forces are 37.5% of the harmonic ones, and we trust force constants of the lattice at rest only up to 30%. Its phonons' widths are on average 5.3% of their frequencies. The fitted force constants give no imaginary phonon.", "The solution itself came to 0.76 W/(m K), as a mean over directions. That and the figures below may be far off, and count as no values. In our tests, crystals that were too anharmonic mostly came out at 0.4 to 0.9 times their measured conductivities, but CuI at 4 times. The force constants were fitted to the forces in 128 randomly displaced supercells, without the long-range forces of Born charges, for which the crystal's gap in r²SCAN+rVV10 is too narrow.", "By direction, the solution came to 0.81 W/(m K) along a, 0.69 along b and 0.84 along c, and its principal values are 0.69, 0.71 and 0.89. The lowest lies along b.", "The heat capacity is 0.78 MJ/(m³ K). In displacements as large as classical thermal motion's, the cubic forces are 37% of the harmonic ones. The strongest bonds set that figure, which says little of a loosely held atom. Over all the modes, most of which carry little heat, the phonons' widths are on average 5.3% of their frequencies, and would be 2.3% without four-phonon scattering. Four-phonon collisions make 20% of the scattering of those that carry the heat.", "Half of the heat is carried by phonons below 21 cm⁻¹, and nine tenths below 46, in a spectrum that reaches 95. Half is carried by free paths of over 12 nm, in modes that hold 3.1% of the heat capacity. Half is carried by phonons that are faster than 1.0 km/s, and half by those that live longer than 9.8 ps. These medians follow whichever modes still carry the heat, so more scattering can raise them.", "By frequency, in steps of 10 cm⁻¹ from zero, the shares of the heat are 18, 29, 21, 16, 9 and 4%, with 3% above 60. By branch, counted from the lowest at each wavevector, the first 6 carry 28, 18, 14, 4, 5 and 5%, and the other 27 together 24%.", "These are the 8 modes with the largest shares of the heat on this mesh of 810 wavevectors, each with its number of equivalent wavevectors, its frequency, speed and lifetime, and their joint share: branch 1 at q = (0, 1/5, 0), ×2, 4 cm⁻¹, 0.89 km/s, 380 ps, 1.6%; branch 3 at q = (0, 0, 1/9), ×2, 9 cm⁻¹, 2.0 km/s, 70 ps, 1.4%; branch 3 at q = (1/9, 0, 0), ×2, 9 cm⁻¹, 2.0 km/s, 68 ps, 1.4%; branch 1 at q = (0, 1/5, 1/9), ×4, 6 cm⁻¹, 1.0 km/s, 140 ps, 1.3%; branch 1 at q = (1/9, 1/5, 0), ×4, 6 cm⁻¹, 1.0 km/s, 130 ps, 1.2%; branch 2 at q = (1/9, 0, −1/9), ×2, 5 cm⁻¹, 0.89 km/s, 270 ps, 1.1%; branch 1 at q = (1/9, 0, −1/9), ×2, 5 cm⁻¹, 0.88 km/s, 270 ps, 1.1%; branch 3 at q = (0, 1/5, 0), ×2, 9 cm⁻¹, 2.1 km/s, 29 ps, 0.7%. The modes nearest Γ also stand for the longer waves that the mesh misses, so their shares, and those of the lowest frequencies, depend on the mesh. The four-phonon rates are sampled at random, so the lifetime and share of a mode that is scattered mostly that way can be far off.", "It would be 28% higher without four-phonon scattering, the same with one isotope of each element, and the same by relaxation times. Tunnelling between modes gives 19% of it, or 0.14 W/(m K), which is left out of the shares of the heat above. Our own correction for the longest sound waves, which phono3py's mesh samples poorly, gives 5% of the conductivity. In grains of 100 nm, whose walls scatter every phonon, it is 0.65 W/(m K), or 86% as much. That includes 0.15 W/(m K) of tunnelling, which was calculated again with the walls' scattering added to the modes' widths. Of the heat in those grains, tunnelling aside, half is carried below 25 cm⁻¹ and nine tenths below 48, and the lowest three branches carry 53%. With tunnelling, the conductivity within such a grain is 0.70 W/(m K) along a, 0.57 along b and 0.72 along c. Tunnelling isn't calculated again for the mean values without four-phonon scattering and with one isotope of each element, but is held at 0.14 W/(m K).", "By the fitted force constants, the lowest optical mode at Γ is 32 cm⁻¹, with 55% of its kinetic energy on Rb (48% on Rb2) and 45% on I (42% on I2); and the lowest mode of the waves that double the cell, at the zone-boundary point q = (1, 0, 0) ≡ (0, 1, 0), is 19 cm⁻¹, with 62% of its kinetic energy on I (31% on I3 and 31% on I2) and 38% on Rb (38% on Rb2). Under 40 cm⁻¹ the fit can be off by tens of cm⁻¹, and can hide a weak instability. A mode can be low because its atoms are heavy, so these shares needn't show which atom is held most loosely.", "At 300 K its phonons are strongly damped. Heat then also shifts their frequencies, which is left out, and can change the value by a third or more. This cell is nearly made up of copies of a smaller one, whose branches it folds together, so tunnelling's share isn't settled. In our test, on structures that a learned potential relaxed and with its forces, practically pure MgO, Si and AlN in cells of 16 to 64 atoms got 11 to 25% less conductivity than in their own cells, and up to 22% of it counted as tunnelling, against under 1%.", "A separate calculation of its harmonic spectrum, by frozen waves, found no imaginary mode at its own wavevectors.", "The remaining notes are on the crystal's structure and ground state.", "The magnetic order is undecided, since a rougher run with opposed spins, which are slight within the atomic spheres, ended near or below parallel spins and wasn't followed up.", "In r²SCAN+rVV10, a gap as narrow as this crystal's is often half the real one, or less."]}, "run_times": {"this_property": ["Drawing of randomly displaced supercells: 2 s on 4 vCPUs (AMD EPYC).", "r²SCAN+rVV10 single point, 132 runs (spin-polarised): from 18 s (33 atoms, 9 k-points) to 5.3 min (33 atoms, 32 k-points) on 16 vCPUs, summing to 2.5 h.", "phono3py and FourPhonon, phonon Boltzmann transport with three-phonon scattering and randomly sampled four-phonon processes, after a fit of force constants to given forces (11 atoms, 810 three-phonon q-points): 6.3 min on 16 vCPUs (AMD EPYC).", "Together these used 41 vCPU-hours."]}}